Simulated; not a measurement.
{"formula": "Ag4Al7", "space_group": "C2/m", "property": "Bader charges", "method": {"name": "r²SCAN, with Bader's analysis of the density", "program": "our DFT code", "known_error": "In our tests on over 100 crystals, our DFT code's and VASP's mean charges of an element differed by 0.01 e in the median, and by about 0.3 e at most, in perchlorates, where our DFT code's match a calculation with all the electrons."}, "notes": ["Sites are numbered by element in the order of the structure's list, and are given only where an element's atoms differ by 0.05 e or more.", "A Bader charge is not an oxidation state: in a salt it's usually smaller, and in an alloy it also counts how the atoms share the space.", "Our own script averages the atoms' charges, and gives any maximum of the density on a bond between two like atoms of a non-metal or metalloid to those atoms.", "Electrons between the atoms, as in an electride, count as an atom's unless the density has a maximum there."], "structure": {"cell": {"a": 18.557, "b": 2.901, "c": 6.851, "beta": 103.31}, "sites": [["Ag", "4i", 0.2767, 0, 0.1946], ["Ag", "4i", 0.3677, 0, 0.9056], ["Al", "2a", 0, 0, 0], ["Al", "4i", 0.0902, 0, 0.7284], ["Al", "4i", 0.1817, 0, 0.4511], ["Al", "4i", 0.4552, 0, 0.6334]], "relaxed_in": "r²SCAN", "starting_structure": "a calculated one from the Alexandria database"}, "values": {"mean_charges_e": {"Ag": -0.69, "Al": 0.4}, "charges_of_unlike_sites_e": {"Ag1": -0.61, "Ag2": -0.77, "Al1": 0.41, "Al2": 0.35, "Al3": 0.6, "Al4": 0.23}, "mean_basin_volumes_Å3": {"Ag": 19.9, "Al": 14.3}}, "ground_state": {"method": "r²SCAN", "program": "our DFT code", "energy_above_hull_meV_per_atom": 17, "magnetic_order": "none"}, "run_times": {"this_property": ["Our DFT code, r²SCAN single point with Bader charges (11 atoms, 640 k-points): 10 s on 16 vCPUs (AMD EPYC)."]}}